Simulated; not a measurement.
{"formula": "Cd2P6O17", "space_group": "P2_1/c", "property": "point defect", "of": {"defect": "Ag on Cd's site"}, "method": {"name": "r²SCAN supercell at one k-point, searched from several starting structures in PBEsol, corrected for its size, and set against HSE06's band edges", "program": "VASP 6.6.1, with our DFT code for the band edges and the permittivity, and pydefect 0.10.1 for the correction", "known_error": "Twenty-four acceptors' levels were 0.26 eV from measured ones on average, and mostly too deep; formation energies were 0.5 eV off for Schottky and Frenkel pairs, nearly all in halides, and a like calculation of neutral oxygen vacancies was 0.8 eV off."}, "notes": ["Each charge's spin was chosen at a k-point that splits degenerate levels, and in PBEsol unless another came close there, so a higher one may be the true one. Only the nearest neighbours are listed, so longer bonds may be left out.", "The remaining notes are on the crystal's structure and ground state.", "The gap in r²SCAN is typically 20 to 30% too narrow, by our tests."], "caution": "Some of these results are doubtful; see the notes after them.", "structure": {"cell": {"a": 5.518, "b": 18.145, "c": 7.64, "beta": 111.66}, "sites": [["Cd", "4e", 0.4042, 0.0722, 0.6421], ["P", "4e", 0.0064, 0.0299, 0.1948], ["P", "4e", 0.2123, 0.6773, 0.0269], ["P", "4e", 0.2354, 0.6689, 0.4216], ["O", "2a", 0, 0, 0], ["O", "4e", 0.0115, 0.1178, 0.1578], ["O", "4e", 0.0136, 0.1275, 0.5345], ["O", "4e", 0.1019, 0.7402, 0.4605], ["O", "4e", 0.2392, 0.5117, 0.279], ["O", "4e", 0.2654, 0.0113, 0.3423], ["O", "4e", 0.3228, 0.6875, 0.2538], ["O", "4e", 0.442, 0.6651, 0.9751], ["O", "4e", 0.4503, 0.6396, 0.5841]], "relaxed_in": "r²SCAN", "starting_structure": "a measured one from the Crystallography Open Database"}, "values": {"stable_charges": null, "transition_levels": null, "formation_energy_with_fermi_level_at_valence_band_top_eV": null, "formation_energy_with_fermi_level_in_mid_gap_eV": null}, "ground_state": {"method": "r²SCAN", "program": "our DFT code", "energy_above_hull_meV_per_atom": 2, "magnetic_order": "none"}, "notes_on_the_results": {"notes": ["By its imaginary polar vibration the perfect crystal would distort at 0 K, and these numbers are for the undistorted form.", "Charges from +1 to −3 were calculated, in a supercell of 150 atoms whose images lie 10.9 Å apart. There, at one mean-value k-point, away from Γ, VASP relaxed 16 defect structures with PBEsol, and then, with r²SCAN, the best at each charge that the defect held. A relaxation stops, often at its first step in the second functional, once it is predicted to gain under 4 meV more in the first or 8 meV in the second, and that gain is counted. One that runs out of steps may have up to 50 meV left. The size correction (after Kumagai and Oba) uses a static permittivity taken as 4.6 to 8.6 by axis. In our DFT code's perturbation theory with r²SCAN a polar vibration is imaginary, at 31i cm⁻¹, so the crystal has no static permittivity of its own, and that vibration is taken as real and very soft.", "The band edges are HSE06's, by our DFT code, 6.4 eV apart. Aligned by the mean electrostatic potential, HSE06's valence-band top lies 0.85 eV below r²SCAN's, and its conduction-band bottom 0.38 eV above r²SCAN's, whose gap is 5.21 eV with the supercell's settings. Unless it is said below, a deep level stays put while those edges move, so its depth changes by that edge's shift.", "The defect's levels aren't settled, since at a charge of −3 a run didn't finish or didn't settle.", "The study goes on without counting those runs of the defect, so none of the numbers below is settled. That leaves no calculated state at a charge of −3, though one there may be stable. It may lie far lower, so any formation energy below may be far too high, and any charge beyond those that were calculated is a guess. As the Fermi level rises through the gap, the defect's charge goes from +1 to 0, then −1. (+1/0) lies 0.86 eV above the valence-band top and 5.59 eV below the conduction-band bottom. (0/−1) lies 3.09 eV above the valence-band top and 3.35 eV below the conduction-band bottom.", "At a charge of −1, it has 6 O at 2.32 to 2.74 Å, where Cd had 6 O at 2.22 to 2.40 Å. At a charge of 0, with one unpaired electron and 63% of the atoms' spin on one Ag, it has 5 O at 2.12 to 2.44 Å, where Cd had 6 O at 2.22 to 2.40 Å (of which 1 O is now 2.65 Å away). At a charge of +1, it has 5 O at 2.02 to 2.45 Å, where Cd had 6 O at 2.22 to 2.40 Å (of which 1 O is now 2.63 Å away).", "Formation energy, not settled: 0.27 eV with the Fermi level in mid-gap (−0.46 eV at the valence-band top and −2.96 eV at the conduction-band bottom), under the conditions of growth that favour the defect most, with chemical potentials, counted from the elements at 0 K, of −0.51 eV for Ag and −3.52 eV for Cd, in equilibrium with O₂ gas at 1000 K and 1 bar, solid CdP₂O₆ from the Materials Project, solid CdP₄O₁₁ from the Materials Project and solid AgPO₃ from the Materials Project. Where the energy is below zero, the defect would form until it had moved the Fermi level. These energies put the crystal 2 meV per atom above its competing phases of other formulas, which is within the functional's error, so it is taken as level with them, which narrows the chemical potentials' range or fixes them.", "At a charge of 0 the defect can capture an electron from the conduction-band bottom, which frees 3.35 eV. Its luminescence isn't settled, since its levels aren't, so these numbers are only for information. The atoms then move, by 7.1 amu^½ Å in mass-weighted distance, and give 1.22 eV to phonons, so the emission peaks at 2.13 eV. Of that relaxation, 0.29 eV is the correction for the cell's size, mostly for the ions' polarisation beyond it. The motion and its forces are only those within the cell. By the forces that set off that motion, the phonons' mean energy is 83 meV, and so the Huang–Rhys factor is 15. That makes the band 0.75 eV wide at half its height in the cold, and 0.78 eV at 300 K. The two states' parabolas cross 0.93 eV up, which is the classical barrier to capture without light. Any error in HSE06's gap passes into these energies.", "At a charge of −3 at least one starting structure didn't settle, or rearranged the whole cell, and is left out. Where Ag has a partly filled d or f shell, its levels are less sure, since r²SCAN misplaces such a shell."]}, "run_times": {"this_property": ["Our DFT code, r²SCAN single point (50 atoms, 16 k-points): 8 s on 16 vCPUs (AMD EPYC).", "Our DFT code, HSE06 single point with band energies (50 atoms, 10 k-points, bands at 3 k-points): 4.5 min on 32 vCPUs (Intel Xeon).", "Our DFT code, r²SCAN single point with band energies (50 atoms, 24 k-points, bands at 4 k-points): 15 s on 16 vCPUs (AMD EPYC).", "Our DFT code, r²SCAN DFPT Γ-point phonons, permittivity and Born charges with their ground state (50 atoms, 16 k-points, further k-points of its own for the field's response): 6.1 min on 16 vCPUs (Intel Xeon).", "pydefect, finite-size charge corrections, 16 runs: 2 to 4 s each on 4 vCPUs (AMD EPYC), summing to 50 s.", "Its runs, timed or not, include those on the perfect crystal, and any on an element, but not those behind its hull of competing phases."]}}